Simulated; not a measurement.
{"formula": "AgCrSnSe4", "space_group": "Imma", "property": "a calculation that gave no result", "of": {"calculation": "the electrons' response", "settings": {"functional": "hse06"}}, "method": {"name": "the electrons' response in HSE06, for the crystal as relaxed in r²SCAN", "program": "dft"}, "notes": ["The remaining notes are on the crystal's structure and ground state.", "r²SCAN can choose the wrong magnetic order, or give one to a crystal that really has none."], "caution": "The crystal's structure or ground state is in some doubt; see the notes after the results.", "structure": {"cell": {"a": 7.699, "b": 7.929, "c": 10.952}, "sites": [["Ag", "4e", 0, 0.25, 0.641], ["Cr", "4c", 0.25, 0.25, 0.25], ["Sn", "4a", 0, 0, 0], ["Se", "8h", 0, 0.0345, 0.2451], ["Se", "8i", 0.2421, 0.25, 0.0158]], "relaxed_in": "r²SCAN", "starting_structure": "a calculated one from the Materials Project"}, "ground_state": {"method": "r²SCAN", "program": "dft", "energy_above_hull_meV_per_atom": 0, "magnetic_order": "antiferromagnetic"}, "notes_on_the_results": {"notes": ["It was stopped before it finished.", "The remaining notes are on the crystal's structure and ground state.", "The ground state's band edges weren't searched for again with spin–orbit coupling, so its gap with that may be too wide.", "Without a U, the gap in r²SCAN of a compound with moments on an open d shell can be several times too narrow."]}, "run_times": {"this_calculation": ["HSE06 single point (28 atoms, 18 k-points, spin-polarised): 3.5 min on 16 vCPUs (Intel Xeon).", "HSE06 DFPT permittivity and Born charges with their ground state, unfinished (28 atoms, 18 k-points, spin-polarised): 15 h on 32 vCPUs (Intel Xeon).", "Together these used 481 vCPU-hours."]}}